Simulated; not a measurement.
{"formula": "La2PdAg3Sn4", "space_group": "P-4m2", "property": "optical response and colour of a metal", "method": {"name": "r²SCAN", "program": "dft", "known_error": "In our tests on 21 metals, its reflectance near 633 nm missed the measured one by 4 percentage points in the median, but by 19 to 28 in copper, TiN and AuAl₂, and in an earlier test by 38 in VN."}, "notes": ["The spectrum is that of independent particles, without local fields or spin–orbit coupling. The free electrons' damping isn't calculated, but taken as 0.1 eV. The transitions between bands are smeared by 0.1 eV, and their lifetimes, which would smooth peaks and dips, are left out.", "A reflectance is a flat surface's at normal incidence, and the colour is that of its mirror reflection in daylight. They and ε are means over polarisations. The film is free-standing and has that mean ε, and the sunlight is AM1.5G. The sphere is far smaller than the wavelength, and a value for a range is a mean over photon energy.", "r²SCAN puts the filled d bands of Ag too high, so any transitions from them begin too low, in a true metal by some tenths of an eV. r²SCAN misplaces the f levels of La, so the transitions from or to them are unreliable.", "The lowest plasmon is taken as the first energy at which ε₁ rises through zero with an ε₂ under 2, or under 5 if that zero is sharp. The strongest peak of energy loss can lie far higher. Over 8 eV ε₁ often grazes zero, so the plasmon can be many eV wide, and another zero could have counted. Its energy hasn't been tested against measurement."], "structure": {"cell": {"a": 4.628, "c": 11.306}, "sites": [["La", "2g", 0, 0.5, 0.2363], ["Pd", "1a", 0, 0, 0], ["Ag", "1b", 0.5, 0.5, 0], ["Ag", "2g", 0, 0.5, 0.6404], ["Sn", "1c", 0.5, 0.5, 0.5], ["Sn", "1d", 0, 0, 0.5], ["Sn", "2g", 0, 0.5, 0.8755]], "relaxed_in": "r²SCAN", "starting_structure": "a calculated one from the Alexandria database"}, "values": {"unscreened_plasma_energy_of_free_electrons_eV": 4.37, "least_unscreened_plasma_energy_over_polarisations_eV": 3.33, "polarisation_of_plasmon_and_onset": "across c", "lowest_plasmon_eV": 12.07, "interband_onset_eV": null, "reflectance_percent": {"450 nm": 49, "550 nm": 52, "633 nm": 55, "650 nm": 55}, "permittivity_at_633_nm": {"ε1": -3.2, "ε2": 17}, "interband_ε2": {"0.5 eV": 62, "0.75 eV": 33, "1 eV": 22, "1.25 eV": 24, "1.5 eV": 18, "2 eV": 17, "3 eV": 11, "5 eV": 6.6}, "plasmonic_quality_−ε1/ε2_at_633_nm": 0.18, "colour_CIELAB": {"L*": 78, "a*": 1, "b*": 4, "C*": 4}, "sunlight_absorbed_by_an_opaque_piece_percent": 41, "daylight_through_a_10_nm_film_percent": 29, "width_of_hyperbolic_range_eV": 0.0, "absorption_of_a_small_sphere_in_water_um2_per_um3": {"400 to 700 nm": 19, "700 to 1350 nm": 6.6}, "mean_interband_ε2_from_800_to_2500_nm": 29}, "ground_state": {"method": "r²SCAN", "program": "dft", "energy_above_hull_meV_per_atom": 60, "magnetic_order": "none"}, "notes_on_the_results": {"notes": ["The free electrons' plasma energy is 4.37 eV (4.8 across c and 3.3 along c). The plasmon is given for light polarised across c, where the crystal conducts best. With the transitions between bands, the lowest plasmon lies at 12.07 eV, where that polarisation's ε₁ rises through zero and ε₂, with the free electrons' part, is 0.85.", "For light polarised across c, the ε₂ of the transitions between bands is already over 1 at 0.3 eV, the lowest energy that is looked at, so no onset is given. A clear window, in which it stays under 1 just above the plasmon, is looked for only where the plasmon lies under 5 eV.", "At 633 nm, by axis, ε is −5.4 + 18i across c and 1.2 + 16i along c. Depending on the polarisation, it reflects 59% across c and 49% along c, a contrast of 10 points.", "The absorption of a small sphere of it in water has no strong, clear peak between 0.5 and 5 eV, but rises to 79 μm² per μm³ by 5 eV. The sphere's plasmon needs ε₁ near −3.5 and a small ε₂.", "From 1.26 eV to 2.51 eV, ε₁ is negative for one polarisation and positive for another, and that is the widest of several such stretches. But to count as hyperbolic it has to be larger in size than ε₂ in both, and no such range is 0.05 eV wide. Within that stretch it comes nearest at 1.44 eV, where ε is −11 + 20i across c and 2.7 + 17i along c."]}, "run_times": {"this_property": ["r²SCAN single point with independent-particle optics (10 atoms, 256 k-points, 128-point k-mesh for the optics, 175 bands, k·p interpolation between the k-points): 3.5 min on 4 vCPUs (Intel Xeon)."]}}